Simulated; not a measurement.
{"formula": "C18H32O22Y2", "space_group": "P-1", "property": "relaxed structure and formation energy", "method": {"name": "r²SCAN+rVV10", "program": "dft", "known_error": "On molecular and organic crystals with hydrogen in our tests, none with a Hubbard U, it put 14 formation energies 0.1 eV per atom below their measured enthalpies, and made volumes 5% too small, on average. Its competing phases and elements may have used any of our builds. Put on one zero, their energies agreed within 0.13 meV per atom in nine of ten, but about one magnetic run in fifty ended in another state."}, "notes": ["The hull is built from a list of measured and predicted phases of these elements, in the same method. Most of those were relaxed by a learned potential and then loosely by DFT, which in a few left the potential's cell as it was.", "In our tests the cohesive energies of 22 transition metals missed by 0.4 eV per atom on average, and a compound carries its elements' errors in proportion.", "The formation energy leaves out zero-point energy, which matters with so much hydrogen.", "An organic compound can lie far above the hull and still keep, since its bonds change only over high barriers.", "The groups are judged by their atoms' distances, and leave out bonds to metals.", "A label such as H1 counts that element's sites, in the structure's order.", "Our list of phases has no other structure of this formula, so none was compared.", "The gap in r²SCAN+rVV10 is typically 20 to 30% too narrow, by our tests."], "caution": "Some of these results are doubtful; see the notes after them.", "values": {"formation_energy_eV_per_atom": -0.944, "energy_above_hull_meV_per_atom": 125, "cohesive_energy_eV_per_atom": 4.79, "band_gap_eV": 2.63, "gap_is_direct": true, "least_direct_gap_eV": 2.63, "density_g_per_cm3": 1.83, "volume_Å3_per_atom": 9.54, "magnetic_order": "none", "covalent_groups_of_non_metals_per_formula_unit": {"H2O": 10, "C6H4O4": 3}, "dimensions_of_bonding": 3, "is_polar": false, "nearest_neighbours_Å": {"H–O": 0.97, "H–C": 1.08, "C–O": 1.26, "Y–O": 2.32}, "neighbours": {"Y": "9 O (8 at 2.32 to 2.45 and 1 at 2.88 Å)", "H1, H2, H5, H6, H9, H14 and H16": "1 O at 0.98 to 1.00 Å, facing 1 O at 1.66 to 1.75 Å (O–H···O 164 to 176°)", "H3, H4, H8, H11, H13 and H15": "1 C at 1.08 to 1.09 Å", "H7, H10 and H12": "1 O at 0.97 to 0.98 Å, facing 1 O at 1.79 to 1.84 Å (O–H···O 155 to 163°)", "C1, C4 and C5": "2 O at 1.26 to 1.28 Å (119 to 123° apart) and 1 C at 1.46 to 1.48 Å", "C2, C3, C6, C7, C8 and C9": "1 H at 1.08 to 1.09 Å and 2 C at 1.34 to 1.48 Å (C–C–C 122 to 123°)", "O1, O6 and O7": "2 H at 0.98 to 0.99 Å (106 to 108° apart) and 1 Y at 2.36 to 2.39 Å", "O2, O3, O4 and O9": "1 C at 1.27 to 1.28 Å and 1 Y at 2.32 to 2.45 Å", "O5": "1 C at 1.26 Å and 2 Y at 2.34 and 2.88 Å", "O8": "1 C at 1.27 Å", "O10 and O11": "2 H at 0.97 to 1.00 Å (105 to 107° apart)"}, "shortest_distances_of_other_pairs_Å": {"Y–C": 2.83}, "lowest_mixture_of_other_formulas": [{"formula": "H2O", "space_group": "R-3", "share_of_atoms": 0.588, "formation_energy_eV_per_atom": -1.067, "structure_is_from": "the Materials Project"}, {"formula": "C", "share_of_atoms": 0.223}, {"formula": "Y2(CO3)(OH)4", "space_group": "P2_1/c", "share_of_atoms": 0.095, "formation_energy_eV_per_atom": -2.277, "structure_is_by_analogy": true}, {"formula": "Y(CO3)(OH)", "space_group": "P2_12_12_1", "share_of_atoms": 0.095, "formation_energy_eV_per_atom": -2.391, "structure_is_by_analogy": true}], "energy_above_that_mixture_meV_per_atom": 125}, "structure": {"cell": {"a": 9.092, "b": 9.309, "c": 9.629, "alpha": 75.65, "beta": 64.31, "gamma": 90.25}, "sites": [["Y", "2i", 0.065, 0.1213, 0.1401], ["H", "2i", -0.0219, 0.2428, 0.883], ["H", "2i", 0.0819, 0.6642, -0.0095], ["H", "2i", 0.096, 0.5757, 0.3167], ["H", "2i", 0.1262, 0.3135, 0.3942], ["H", "2i", 0.1795, 0.0761, 0.3909], ["H", "2i", 0.225, 0.4398, 0.9777], ["H", "2i", 0.3162, 0.3752, 0.0825], ["H", "2i", 0.3109, 0.6532, 0.4695], ["H", "2i", 0.3335, 0.169, 0.23], ["H", "2i", 0.2909, 0.7975, 0.1739], ["H", "2i", 0.3088, 0.9747, 0.5817], ["H", "2i", 0.4322, 0.6564, 0.8456], ["H", "2i", 0.4655, 0.4782, 0.6775], ["H", "2i", 0.4504, 0.7001, 0.9849], ["H", "2i", 0.4381, 0.932, 0.315], ["H", "2i", 0.4797, 0.8072, 0.1301], ["C", "2i", 0.0116, 0.1631, 0.6364], ["C", "2i", 0.0162, 0.57, 0.4411], ["C", "2i", 0.0478, 0.3081, 0.5185], ["C", "2i", 0.2243, 0.6584, 0.7182], ["C", "2i", 0.2986, 0.0476, 0.8386], ["C", "2i", 0.33, 0.6103, 0.5753], ["C", "2i", 0.4295, 0.0019, 0.5719], ["C", "2i", 0.4423, 0.0391, 0.6928], ["C", "2i", 0.4474, 0.5212, 0.5708], ["O", "2i", 0.0146, 0.2915, 0.9441], ["O", "2i", 0.0764, 0.0523, 0.5913], ["O", "2i", 0.0862, 0.8551, 0.2153], ["O", "2i", 0.1237, 0.7477, 0.7047], ["O", "2i", 0.1537, 1.0038, 0.8677], ["O", "2i", 0.2172, 0.3598, 0.0694], ["O", "2i", 0.2333, 0.0976, 0.2729], ["O", "2i", 0.2399, 0.613, 0.8465], ["O", "2i", 0.3239, 0.1036, 0.9356], ["O", "2i", 0.3819, 0.7384, 0.1601], ["O", "2i", 0.4855, 0.3166, 0.1224]], "relaxed_in": "r²SCAN+rVV10", "before_relaxation": {"source": "a measured one from the Crystallography Open Database", "space_group": "P-1", "cell": {"a": 9.285, "b": 9.468, "c": 9.886, "alpha": 74.44, "beta": 63.35, "gamma": 87.8}, "sites": [["Y", "2i", 0.0613, 0.1194, 0.1443], ["H", "2i", 0.003, 0.27, 0.873], ["H", "2i", 0.065, 0.671, 0.002], ["H", "2i", 0.0912, 0.5796, 0.3376], ["H", "2i", 0.124, 0.3185, 0.4174], ["H", "2i", 0.181, 0.061, 0.369], ["H", "2i", 0.228, 0.416, 0.981], ["H", "2i", 0.292, 0.372, 0.078], ["H", "2i", 0.3105, 0.64, 0.4907], ["H", "2i", 0.316, 0.139, 0.247], ["H", "2i", 0.329, 0.807, 0.14], ["H", "2i", 0.3293, 0.9715, 0.5821], ["H", "2i", 0.449, 0.658, 0.855], ["H", "2i", 0.4644, 0.488, 0.6597], ["H", "2i", 0.466, 0.706, 0.957], ["H", "2i", 0.4664, 0.9317, 0.3211], ["H", "2i", 0.475, 0.816, 0.119], ["C", "2i", 0.011, 0.1633, 0.637], ["C", "2i", 0.018, 0.5715, 0.4419], ["C", "2i", 0.049, 0.3094, 0.5214], ["C", "2i", 0.2233, 0.6558, 0.7212], ["C", "2i", 0.2868, 0.0426, 0.8341], ["C", "2i", 0.3286, 0.608, 0.5788], ["C", "2i", 0.4295, 0.0005, 0.5711], ["C", "2i", 0.4336, 0.0404, 0.6888], ["C", "2i", 0.4474, 0.5219, 0.571], ["O", "2i", 0.0114, 0.2868, 0.9463], ["O", "2i", 0.0737, 0.0533, 0.5904], ["O", "2i", 0.086, 0.8546, 0.2184], ["O", "2i", 0.1227, 0.7456, 0.7091], ["O", "2i", 0.1513, 0.9948, 0.8591], ["O", "2i", 0.2161, 0.3505, 0.0611], ["O", "2i", 0.2291, 0.0957, 0.2717], ["O", "2i", 0.2418, 0.6101, 0.8441], ["O", "2i", 0.3038, 0.0956, 0.932], ["O", "2i", 0.3989, 0.7517, 0.1502], ["O", "2i", 0.4784, 0.3124, 0.1298]]}}, "measured": ["Measured at an unlisted temperature: a = 9.285 Å, b = 9.468 Å, c = 9.886 Å, α = 74.44°, β = 63.35° and γ = 87.80° (Chem.Commun., 2012; COD 7108788). The relaxed volume is 5.3% smaller. In the measured cell, the relaxed fractional coordinates put every atom but H within 0.23 Å of its measured place, and every H within 0.36 Å. A measured place of H is often rough, above all where it was found with X-rays, which hardly see H and put it too near the atom that it is bonded to."], "notes_on_the_results": {"notes": ["DFT reaches this structure both by itself and after a learned potential has taken the relaxation's first steps. No distortion of lower symmetry was looked for, except any that an order of spins or orbitals brings, so the crystal may be unstable against one.", "Its volume ends 5% smaller than in the measured structure from which it began.", "Through its 9 O, Y shares an edge with 1 Y. That count leaves out C.", "The formation energy is relative to hcp Y (ferromagnetic in r²SCAN+rVV10, unlike the real metal; the moments lower that metal by about 40 meV per Y atom), H₂ molecules, graphite and O₂ molecules.", "No moments survive from a start with parallel spins.", "The band gap is direct, at the zone-boundary point k = (0, 0, 0.5). Here k is in the reciprocal axes of the conventional cell."]}, "run_times": {"relaxation_and_ground_state": ["The learned potential PET-MAD, first guess at the structure, which DFT may not use (74 atoms): 61 s on 4 vCPUs (AMD EPYC).", "r²SCAN+rVV10 single point, 2 runs (74 atoms, 18 k-points, spin-polarised): 18 to 27 s each on 16 vCPUs (AMD EPYC).", "r²SCAN+rVV10 relaxation, 3 runs (74 atoms): from 27 s (12 k-points, 11 steps) to 53 s (18 k-points, 13 steps) on 16 vCPUs (AMD EPYC), summing to 1.9 min.", "r²SCAN+rVV10 single point with band energies, 2 runs (74 atoms, 18 k-points): 14 s (bands at 7 k-points) and 39 s (bands at 96 k-points) on 16 vCPUs (AMD EPYC).", "Together these used 60 vCPU-minutes."]}}